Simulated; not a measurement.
{"formula": "Pt9AuSn2", "space_group": "P4/mmm", "property": "optical response and colour of a metal", "method": {"name": "r²SCAN", "program": "dft", "known_error": "In our tests on 21 metals, its reflectance near 633 nm missed the measured one by 4 percentage points in the median, but by 19 to 28 in copper, TiN and AuAl₂, and in an earlier test by 38 in VN."}, "notes": ["The spectrum is that of independent particles, without local fields or spin–orbit coupling. The free electrons' damping isn't calculated, but taken as 0.1 eV. The transitions between bands are smeared by 0.1 eV, and their lifetimes, which would smooth peaks and dips, are left out.", "A reflectance is a flat surface's at normal incidence, and the colour is that of its mirror reflection in daylight. They and ε are means over polarisations. The film is free-standing and has that mean ε, and the sunlight is AM1.5G. The sphere is far smaller than the wavelength, and a value for a range is a mean over photon energy.", "The lowest plasmon is taken as the first energy at which ε₁ rises through zero with an ε₂ under 2, or under 5 if that zero is sharp. The strongest peak of energy loss can lie far higher. Over 8 eV ε₁ often grazes zero, so the plasmon can be many eV wide, and another zero could have counted. Its energy hasn't been tested against measurement."], "values": {"unscreened_plasma_energy_of_free_electrons_eV": 4.21, "least_unscreened_plasma_energy_over_polarisations_eV": 3.38, "polarisation_of_plasmon_and_onset": "across c", "lowest_plasmon_eV": 23.26, "interband_onset_eV": null, "reflectance_percent": {"450 nm": 56, "550 nm": 65, "633 nm": 67, "650 nm": 67}, "permittivity_at_633_nm": {"ε1": -10, "ε2": 35}, "interband_ε2": {"0.5 eV": 52, "0.75 eV": 43, "1 eV": 28, "1.25 eV": 33, "1.5 eV": 45, "2 eV": 32, "3 eV": 16, "5 eV": 6.6}, "plasmonic_quality_−ε1/ε2_at_633_nm": 0.3, "colour_CIELAB": {"L*": 84, "a*": 0, "b*": 7, "C*": 7}, "sunlight_absorbed_by_an_opaque_piece_percent": 37, "daylight_through_a_10_nm_film_percent": 17, "width_of_hyperbolic_range_eV": 0.0, "absorption_of_a_small_sphere_in_water_um2_per_um3": {"400 to 700 nm": 13, "700 to 1350 nm": 3.4}, "mean_interband_ε2_from_800_to_2500_nm": 38}, "structure": {"cell": {"a": 3.996, "c": 12.125}, "sites": [["Pt", "1a", 0, 0, 0], ["Pt", "2e", 0, 0.5, 0.5], ["Pt", "2g", 0, 0, 0.3358], ["Pt", "4i", 0, 0.5, 0.1677], ["Au", "1c", 0.5, 0.5, 0], ["Sn", "2h", 0.5, 0.5, 0.3278]], "relaxed_in": "r²SCAN", "starting_structure": "a calculated one from the Alexandria database"}, "ground_state": {"method": "r²SCAN", "program": "dft", "energy_above_hull_meV_per_atom": 33, "magnetic_order": "none"}, "notes_on_the_results": {"notes": ["The free electrons' plasma energy is 4.21 eV (4.6 across c and 3.4 along c). The plasmon is given for light polarised across c, where the crystal conducts best. That polarisation's ε₁ first rises through zero at 1.07 eV, but with an ε₂ of 29 that is too damped to count as a plasmon. The lowest zero that is sharp, or has little loss, is the plasmon at 23.26 eV.", "Up to 8 eV, the mean ε₂ of the transitions between bands has a local peak of 48 at 1.6 eV. For light polarised across c, the ε₂ of the transitions between bands is already over 1 at 0.3 eV, the lowest energy that is looked at, so no onset is given. A clear window, in which it stays under 1 just above the plasmon, is looked for only where the plasmon lies under 5 eV.", "At 633 nm, depending on the polarisation, it reflects 65% across c and 72% along c, a contrast of 7 points.", "The absorption of a small sphere of it in water has no strong, clear peak between 0.5 and 5 eV, but rises to 66 μm² per μm³ by 5 eV. The sphere's plasmon needs ε₁ near −3.5 and a small ε₂.", "From 0.84 eV to 1.07 eV, ε₁ is negative for one polarisation and positive for another, and that is the widest of several such stretches. But to count as hyperbolic it has to be larger in size than ε₂ in both, and no such range is 0.05 eV wide. Within that stretch it comes nearest at 0.97 eV, where ε is −8.1 + 32i across c and 8.6 + 31i along c."]}, "run_times": {"this_property": ["r²SCAN single point with independent-particle optics (12 atoms, 324 k-points, 162-point k-mesh for the optics, 210 bands, k·p interpolation between the k-points): 4.9 min on 4 vCPUs (Intel Xeon)."]}}